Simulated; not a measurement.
{"formula": "Tl3IBr2", "space_group": "Immm", "property": "refractive index and optical absorption", "method": {"name": "r²SCAN+rVV10 by independent particles, moved to HSE06's gap, without excitons, local fields, phonons or spin–orbit coupling", "program": "dft", "known_error": "In our tests on 54 crystals with direct gaps over 1.2 eV, it missed the refractive index measured below the gap by 3% on average, while Abbe numbers were about a quarter too high, and absorption near the edge was often only half the measured."}, "notes": ["If p, d or f levels of Tl and I form a band edge, spin–orbit coupling mixes them, which can brighten a weak or forbidden transition, though not one that parity forbids.", "The onsets share the error of HSE06's gap. In our tests on ten halides of Tl or Pb, HSE06 without spin–orbit coupling missed the measured gap by 0.3 eV on average, either way.", "In our tests on five halides of Tl or Pb, HSE06's gap with the coupling was 0.4 to 1.0 eV narrower than the measured one.", "Coordinates of k are in the reciprocal axes of the conventional cell.", "The remaining notes are on the crystal's structure and ground state.", "Without spin–orbit coupling, the gap in r²SCAN+rVV10 of a halide of Tl or Pb is typically about 10% too narrow.", "With spin–orbit coupling a gap in r²SCAN+rVV10 is usually too narrow, so it needn't be nearer the real one than the gap without."], "caution": "Some of these results are doubtful; see the notes after them.", "values": {"refractive_index_at_long_wavelengths": 2.28, "electronic_permittivity": 5.18, "refractive_index_at_589_nm": 2.43, "birefringence_at_long_wavelengths": 0.001, "birefringence_at_589_nm": 0.0, "abbe_number": null, "onset_of_direct_absorption_at_1_per_μm_eV": 2.65, "onset_above_band_gap_eV": 0.1, "onset_of_direct_absorption_at_10_per_μm_eV": 3.56, "direct_absorption_at_589_nm_per_μm": 0, "efficiency_of_an_ideal_solar_cell_0.5_μm_thick_by_direct_absorption_percent": 9.0}, "structure": {"cell": {"a": 4.763, "b": 6.744, "c": 14.189}, "sites": [["Tl", "2a", 0, 0, 0], ["Tl", "4i", 0, 0, 0.3217], ["I", "2d", 0.5, 0, 0.5], ["Br", "4j", 0.5, 0, 0.1627]], "relaxed_in": "r²SCAN+rVV10", "starting_structure": "a calculated one from the Alexandria database"}, "ground_state": {"method": "r²SCAN+rVV10", "program": "dft", "energy_above_hull_meV_per_atom": 36, "magnetic_order": "none"}, "notes_on_the_results": {"notes": ["Every transition is moved up by 0.39 eV, which makes the least direct gap 2.56 eV, as in HSE06. That is also its band gap.", "The transition across r²SCAN+rVV10's least direct gap, at the zone-boundary point k = (0.5, 0.5, 0), is weak: its Kane energy 2|p|²/m is 0.89 eV, as a mean over polarisations (1.7 along a, 0.99 along b and 0.00 along c). The first transition at that point whose mean Kane energy is 1 eV or more lies 1.48 eV higher.", "The polarisations' onsets lie close together: their spread, from where one reaches 1 per μm to where all do, is 0.01 eV.", "Up to 10 eV, the mean ε₂, smoothed by 0.1 eV, has peaks of 11 at 5.2 eV and 3.2 at 9.0 eV.", "The index rises by 0.1656 from 656 to 486 nm, for an Abbe number of 8.7, which doesn't count, since the crystal absorbs at or near those wavelengths.", "Sunlight (AM1.5G) offers 5.5 mA/cm² above the band gap of 2.56 eV, of which a film 500 nm thick on a mirror, with no reflection at its front, absorbs 4.3. With only the radiative loss of a perfect absorber with that gap, a film's efficiency would be 9.0%.", "Spin–orbit coupling, which is left out, narrows the least direct gap by 0.29 eV, and may move the onsets by as much.", "The remaining notes are on the crystal's structure and ground state.", "Another structure of this formula, one built by analogy with a form of K₃IBr₂, in space group P-3m1, lies 6 meV per atom below the crystal."]}, "run_times": {"this_property": ["HSE06 single point with band energies (6 atoms, 48 k-points, bands at 4 k-points): 25 s on 16 vCPUs (Intel Xeon).", "r²SCAN+rVV10 single point with independent-particle optics (6 atoms, 72 k-points, 74 bands, k·p interpolation between the k-points): 74 s on 4 vCPUs (Intel Xeon).", "r²SCAN+rVV10 single point with independent-particle optics (6 atoms, 72 k-points, 1 k-point for the optics, 14 empty bands): 41 s on 4 vCPUs (Intel Xeon).", "Together these used 14 vCPU-minutes."]}}